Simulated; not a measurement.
{"property": "formation energy of a vacancy, by several methods", "host": "CsCl", "host_structure": "CsCl-type", "defect": "neutral vacancy of Cl", "charge": 0, "unpaired_electrons": 1, "definition": "The energy to take one atom of Cl out of the crystal and into half a free Cl₂ molecule, which each method calculates in a box of 11 Å at Γ, with no empirical correction. The vacancy was relaxed from one slightly shaken start, and no other form or spin was sought. The neutral state needn't be the stable one.", "in_every_method": "The structures are r²SCAN's, in fixed supercells on the host's r²SCAN lattice, and the other methods' values are at those. A method shares the doubts of those that it builds on. There is no zero-point, thermal or spin–orbit term, and the two functionals have no added dispersion term. The number of unpaired electrons is held.", "check_against_measurements": "The measured energies are few and unsure, and were converted to these references. Those of O vacancies are in MgO, SrO, BaO, Cu₂O and ThO₂, where ThO₂'s is of an ionised vacancy, and the methods agree far better with each other than with MgO's, BaO's and ThO₂'s. Those of F centres are in CsCl, CsBr and CsI.", "methods": [{"method": "r²SCAN", "program": "dft", "how": "Plane-wave PAW DFT at 520 eV, in 250 sites. The structures were relaxed with Γ alone, and the value is from single points with one mean-value k-point.", "known_error": "It missed 5 measured O vacancies by 0.98 eV on average (at worst 1.89 too low), and 3 F centres by 0.27.", "formation_energy_eV": 4.87}, {"method": "HSE06", "program": "dft", "how": "r²SCAN's value, plus the change from r²SCAN to HSE06 in self-consistent single points, in 54 sites at 520 eV with one mean-value k-point.", "known_error": "It missed 5 measured O vacancies by 1.25 eV on average (at worst 2.31 too low), and 3 F centres by 0.53.", "formation_energy_eV": 4.6}, {"method": "RPA+ on r²SCAN's orbitals", "program": "dft", "how": "r²SCAN's value, plus the change from r²SCAN to exact exchange with random-phase correlation and a local short-range correction, evaluated once on r²SCAN's orbitals. That is for the whole cell of 54 sites at 500 eV, without the cores' correlation, at the one k-point (½, ½, 0).", "known_error": "It missed 5 measured O vacancies by 0.90 eV on average (at worst 1.82 too low), and 3 F centres by 0.13.", "formation_energy_eV": 4.99, "each_run_with_its_scf": ["36.4 minutes on 32 vCPUs, with 15 GiB", "18.7 minutes on 32 vCPUs, with 19 GiB", "0.3 minutes on 32 vCPUs, with 3 GiB"]}, {"method": "RPA+ on HSE06's orbitals", "program": "dft", "how": "HSE06's value, plus the change from HSE06 to exact exchange with random-phase correlation and a local short-range correction, evaluated once on HSE06's orbitals. That is for the whole cell of 54 sites at 500 eV, without the cores' correlation, at the one k-point (½, ½, 0).", "known_error": "It missed 5 measured O vacancies by 0.86 eV on average (at worst 1.76 too low), and 3 F centres by 0.12.", "formation_energy_eV": 4.99, "each_run_with_its_scf": ["22.5 minutes on 32 vCPUs, with 21 GiB", "27.9 minutes on 32 vCPUs, with 28 GiB", "0.4 minutes on 32 vCPUs, with 3 GiB"]}, {"method": "CCSD(T) embedded in RPA+", "program": "dft", "how": "The value in RPA+ on HSE06's orbitals, plus the change when coupled cluster with singles, doubles and perturbative triples replaces it for 72 electrons on and around 1 Cl and 8 Cs in the perfect crystal, and for the same region with its defect, in the same cell and at the same k-point. It keeps about 8 to 11 virtual natural orbitals for each occupied one, with an MP2 correction for more. The rest of the crystal stays in RPA+. The molecule is wholly in CCSD(T).", "known_error": "It missed 5 measured O vacancies by 0.84 eV on average (at worst 1.71 too low), and 3 F centres by 0.05. More virtual orbitals raised MgO's by 0.03 eV, but a Schottky pair's in NaCl by 0.27. No larger region was tried, and it could move a value by tenths of an eV.", "formation_energy_eV": 5.07, "each_run_with_its_scf_and_rpa": ["122.5 minutes on 60 vCPUs, with 51 GiB", "180.0 minutes on 60 vCPUs, with 69 GiB", "0.4 minutes on 32 vCPUs, with 3 GiB", "2.0 minutes on 32 vCPUs, with 6 GiB"]}], "warnings_in_those_runs": {"correlation_precision": "With these settings, the correlated method runs partly below double precision."}, "structures": {"about": "r²SCAN's places in the smaller cell, in Å, of the atoms near the change, in the perfect crystal and then with each defect. A star marks CCSD(T)'s region.", "unit_cell_ang": [[4.14, 0.0, 0.0], [0.0, 4.14, 0.0], [0.0, 0.0, 4.14]], "supercell_ang": [[12.421, 0.0, 0.0], [0.0, 12.421, 0.0], [0.0, 0.0, 12.421]], "atoms": ["Cl* 0.00 0.00 0.00 → absent", "Cs* -2.07 -2.07 -2.07 → -2.08 -2.08 -2.08", "Cs* -2.07 -2.07 2.07 → -2.08 -2.08 2.08", "Cs* -2.07 2.07 -2.07 → -2.08 2.08 -2.08", "Cs* -2.07 2.07 2.07 → -2.08 2.08 2.08", "Cs* 2.07 -2.07 -2.07 → 2.08 -2.08 -2.08", "Cs* 2.07 -2.07 2.07 → 2.08 -2.08 2.08", "Cs* 2.07 2.07 -2.07 → 2.08 2.08 -2.08", "Cs* 2.07 2.07 2.07 → 2.08 2.08 2.08"]}, "run_times": ["r²SCAN relaxation of the crystal, in the DFT code (2 atoms): 10 s on 16 vCPUs (AMD EPYC).", "r²SCAN relaxation, in the DFT code, 3 runs (2 to 249 atoms): 9 to 185 s each on 16 vCPUs (AMD EPYC).", "r²SCAN single point, in the DFT code, 5 runs (2 to 250 atoms): 7 to 359 s each on 16 vCPUs (AMD EPYC).", "HSE06 single point, in the DFT code, 3 runs (2 to 54 atoms): 8 to 120 s each on 16 vCPUs (AMD EPYC).", "RPA+ single point, in the DFT code, 6 runs (2 to 54 atoms): 18 to 2,187 s each on 32 vCPUs (Intel Xeon).", "CCSD(T) within RPA+ single point, in the DFT code, 2 runs (53 to 54 atoms): 7,352 to 10,801 s each on 60 vCPUs (Intel Xeon).", "CCSD(T) within RPA+ single point, in the DFT code (2 atoms): 122 s on 32 vCPUs (Intel Xeon)."]}